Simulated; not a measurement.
{"material": "amorphous SiO₂/largely crystalline HfO₂ with an oxide layer of 50% La and 50% Nb, at 10.9×10¹⁴ cations/cm²", "family": "thinner and thicker dipole layers between amorphous silica and largely crystalline hafnia", "design": {"dopant": "La", "codopant": "Nb", "share": 50, "cations": 12}, "added_cations_1e14_per_cm2": {"La": 5.44, "Nb": 5.44}, "method": "Learned potentials made this structure. NEP89 quenched the two films, and PET-MAD relaxed them, and then, with every mass set to 25 u, melted the middle of the stack at 5000 K, held it at 3200 K for 4.5 ps, cooled it to 1400 K in 9 ps and then to 100 K, and relaxed it. r²SCAN at 500 eV (PAW, Γ point, dipole correction) then relaxed it for up to 12 steps, towards 0.12 eV/Å. Atoms tagged 0 stayed where the potentials put them, and those tagged 2 moved as one body. The undoped stacks' and crystalline oxides' values were calculated beforehand in the DFT code, with the same PAW files. A threshold shift is the vacuum step of a blank, which is the same stack with a layer of HfO₂, less this stack's. The blank's layer has as many cations as this one. What HSE06 adds to the blank is taken from a blank with eight. No cell was tested for whether bonds still join the silica to the hafnia.", "check_against_measurements": "At this dose the method failed its check. With La, Al and Y, mean shifts from the blank were 0.37 V off, where predicting no shift gives 0.29, though the three came out in the measured order. From the stack with no layer, which wasn't the check's zero, they were 0.20 V off. The measured values were interpolated or scaled from other doses, and the other elements and quantities are unchecked at this one. Measured with La alone, in other stacks: −55 mV for each 10¹⁴/cm² (Suarez-Segovia et al., IEEE Electron Device Letters), and −0.35 V from a cap of unknown dose (Sato et al., VLSI Symposium 2008). No measured shift was compared for Nb.", "limits": "There is no silicon channel, gate metal or fixed charge, and the layer was put at the interface by hand. The potentials have no explicit long-range electrostatics. PET-MAD's energies favour large dipoles more than r²SCAN's do, so it probably exaggerates differences between layers. The slab's free faces can set its gap. The melt's height is fixed by an assumed volume for each oxide, which the added thickness mostly repeats.", "note": "This is one small glass. Its step scatters from glass to glass by 0.6 to 1.2 V, depending on the layer, so only the mean of many is a prediction. A state's shares are as the DFT code divides it among the atoms, and another division would give other shares.", "zero_of_the_shifts": "The blank only adds HfO₂ to HfO₂, which should shift nothing, yet its vacuum step lies 0.41 ± 0.05 V from that of the stack with no layer, for an unknown cause. So the zero of these shifts is unsure by about that much, and those from the blank were mostly more negative than the measured ones.", "threshold_shift_of_all_cells_V": {"mean": -0.447, "standard_error": 0.075, "cells": 128, "mean_from_the_stack_with_no_layer": -0.037}, "r2SCAN": {"vacuum_step_hafnia_less_silica_eV": -1.381, "slab_gap_eV": 3.443, "highest_filled_state_shares": {"Si": 0.0, "O": 0.96, "Hf": 0.03, "Nb": 0.01, "La": 0.0}, "lowest_empty_state_shares": {"Si": 0.0, "O": 0.33, "Hf": 0.03, "Nb": 0.59, "La": 0.06}, "threshold_shift_V": -0.847, "largest_force_left_eV_per_angstrom": 0.103, "dopants": {"La": {"effective_coordination_number": 5.72, "oxygen_bond_angstrom": 2.431, "share_of_its_oxygens_on_Si": 0.24, "share_of_its_oxygens_on_Hf": 0.48}, "Nb": {"effective_coordination_number": 4.81, "oxygen_bond_angstrom": 1.928, "share_of_its_oxygens_on_Si": 0.16, "share_of_its_oxygens_on_Hf": 0.48}}, "Si_O_Si_bridges": 42, "oxygens_on_one_Si": 12, "O_O_bonds": 0}, "structure_from_the_learned_potentials": {"cell_angstrom": [10.5, 10.5, 31.0], "elements": "Si O O O O O O Si O Si O O Si O Si Si O O O O O O O Si O Si Si Si O Si O O Si O Si O O O Si Si O O O O O O Si Si O O O O O O Si Si O O O O O Si Si O O O O Si O Si O Si O Hf Hf O Hf Hf Hf O O Hf Hf O O Hf Hf O Hf O O O O O O O Hf O Hf Hf O O O Hf O O O O O O Hf O O Hf O O O Hf O O O Hf O O O Hf O Hf O O O O O O O Hf Hf O Hf Hf O O O O O O Nb O O O La O O O O O O La O Nb La Nb O O Nb O Nb O O O La O Nb O O La O O O La", "tags": "000101010101000101100110101010011100000101101001111000110010110010111110122221212221221211212122211112212211221111111222222112211121212112212111111111111111111111111111111111111111", "positions_angstrom": [[4.192, 7.309, 6.152], [10.113, 2.678, 6.828], [5.676, 0.878, 5.03], [4.482, 5.041, 12.078], [7.445, 2.252, 6.535], [4.039, 8.235, 12.138], [2.158, 2.069, 6.306], [4.251, 9.351, 11.007], [2.629, 6.923, 5.924], [1.305, 1.356, 12.41], [1.363, 6.406, 8.252], [2.458, 5.808, 10.584], [7.486, 5.762, 8.486], [6.693, 7.176, 8.373], [5.198, 10.013, 5.849], [8.789, 0.225, 9.637], [8.448, 8.192, 6.285], [7.787, 5.318, 10.023], [6.721, 8.39, 16.307], [10.499, 6.681, 5.884], [5.989, 3.708, 5.162], [3.694, 3.455, 10.035], [0.894, 7.97, 10.51], [3.377, 1.341, 7.102], [10.424, 10.371, 9.852], [1.363, 6.176, 6.624], [1.173, 9.605, 10.588], [5.959, 2.256, 5.912], [1.491, 1.585, 16.17], [1.162, 3.162, 6.988], [6.44, 9.789, 6.87], [10.428, 2.106, 12.782], [1.167, 6.437, 9.846], [5.125, 0.151, 11.421], [8.837, 1.728, 7.132], [5.156, 6.067, 5.792], [8.263, 9.516, 8.688], [6.666, 4.734, 7.532], [5.213, 7.354, 8.99], [9.88, 3.551, 13.329], [4.788, 8.552, 5.245], [3.533, 0.123, 15.447], [4.842, 5.91, 9.642], [4.737, 2.256, 7.012], [7.89, 0.261, 10.996], [1.644, 3.34, 8.543], [6.424, 5.077, 5.938], [6.614, 0.442, 12.102], [8.804, 3.533, 14.501], [3.837, 2.73, 15.517], [9.014, 6.839, 11.978], [8.926, 6.031, 7.802], [8.643, 1.626, 8.74], [3.774, 10.405, 6.518], [2.756, 1.545, 15.21], [4.359, 4.192, 16.036], [4.245, 7.67, 7.749], [7.83, 5.786, 5.437], [5.191, 8.641, 9.906], [1.404, 4.589, 6.301], [9.015, 4.211, 12.061], [9.039, 5.529, 11.078], [8.938, 6.659, 6.292], [8.978, 0.225, 6.52], [2.375, 1.553, 13.591], [2.813, 1.052, 8.599], [10.42, 5.51, 10.224], [2.513, 2.406, 9.569], [1.823, 1.881, 10.944], [3.875, 4.991, 10.575], [6.62, 1.914, 12.705], [8.029, 9.513, 7.078], [6.32, 0.478, 18.465], [9.47, 1.531, 25.544], [4.222, 9.364, 24.443], [0.723, 7.925, 25.967], [5.971, 1.529, 25.544], [1.947, 4.412, 18.458], [9.47, 6.78, 25.543], [3.397, 1.373, 21.724], [2.472, 8.248, 24.15], [7.72, 9.367, 24.446], [2.471, 6.777, 25.54], [2.821, 4.085, 20.399], [0.718, 5.485, 25.909], [0.721, 4.114, 24.441], [9.394, 3.876, 21.608], [7.716, 5.487, 25.916], [1.776, 2.45, 21.055], [0.539, 9.523, 22.396], [7.722, 2.679, 25.97], [7.594, 4.175, 22.374], [5.971, 3.0, 24.155], [4.2, 9.114, 22.452], [7.722, 7.929, 25.97], [4.22, 7.926, 25.969], [7.719, 4.117, 24.444], [2.311, 7.11, 16.5], [5.943, 8.594, 21.606], [5.615, 1.841, 22.024], [6.365, 5.484, 19.49], [2.471, 2.997, 24.149], [4.219, 2.676, 25.968], [2.462, 9.998, 21.741], [7.716, 0.238, 25.919], [9.459, 0.278, 23.959], [5.988, 2.868, 20.365], [1.225, 0.482, 20.467], [0.723, 2.676, 25.968], [2.466, 0.273, 23.958], [2.533, 5.678, 21.65], [4.575, 3.919, 22.347], [3.33, 9.182, 20.1], [4.148, 6.657, 13.308], [4.442, 6.527, 21.349], [1.01, 6.991, 21.592], [1.049, 8.534, 18.325], [0.721, 9.364, 24.442], [9.47, 8.252, 24.155], [5.966, 0.277, 23.958], [0.718, 0.235, 25.911], [4.221, 4.115, 24.442], [2.468, 5.523, 23.957], [10.357, 2.052, 21.79], [4.166, 8.981, 17.581], [5.971, 6.778, 25.543], [5.965, 5.526, 23.957], [6.011, 5.158, 21.45], [9.476, 8.474, 20.414], [2.317, 6.283, 19.505], [4.221, 0.235, 25.914], [1.108, 2.739, 19.152], [5.972, 8.25, 24.155], [7.559, 2.725, 17.804], [9.458, 5.527, 23.958], [0.346, 7.021, 19.587], [9.424, 0.269, 21.56], [9.47, 3.002, 24.155], [2.471, 1.528, 25.541], [9.138, 7.421, 22.044], [4.22, 5.484, 25.913], [7.879, 9.276, 22.304], [7.703, 1.481, 21.733], [0.957, 4.21, 22.203], [4.468, 8.078, 14.82], [5.991, 8.395, 19.639], [3.202, 8.795, 15.905], [9.312, 7.239, 17.846], [3.621, 5.236, 14.934], [0.152, 5.261, 18.618], [7.872, 9.108, 18.272], [6.727, 9.774, 13.271], [3.868, 4.625, 17.548], [3.397, 1.043, 18.608], [9.382, 5.813, 20.841], [9.694, 9.705, 16.843], [2.772, 9.721, 10.361], [8.266, 4.898, 18.115], [8.897, 0.562, 19.544], [6.907, 8.277, 14.483], [6.735, 3.945, 13.646], [7.396, 1.894, 19.391], [1.318, 9.116, 15.336], [2.132, 6.81, 13.593], [1.566, 5.51, 15.057], [1.466, 4.343, 16.459], [4.536, 10.279, 19.08], [8.719, 8.266, 14.503], [0.032, 6.622, 15.349], [8.728, 3.382, 19.859], [0.823, 0.676, 18.102], [0.7, 4.448, 13.706], [0.18, 8.141, 16.672], [5.935, 4.349, 15.821], [7.16, 6.904, 21.898], [4.48, 6.775, 18.708], [6.258, 6.634, 13.729], [0.989, 10.205, 12.152], [5.575, 0.13, 20.906], [0.058, 7.969, 13.193]]}, "structure_after_r2SCAN": {"cell_angstrom": [10.5, 10.5, 31.0], "elements": "Si O O O O O O Si O Si O O Si O Si Si O O O O O O O Si O Si Si Si O Si O O Si O Si O O O Si Si O O O O O O Si Si O O O O O O Si Si O O O O O Si Si O O O O Si O Si O Si O Hf Hf O Hf Hf Hf O O Hf Hf O O Hf Hf O Hf O O O O O O O Hf O Hf Hf O O O Hf O O O O O O Hf O O Hf O O O Hf O O O Hf O O O Hf O Hf O O O O O O O Hf Hf O Hf Hf O O O O O O Nb O O O La O O O O O O La O Nb La Nb O O Nb O Nb O O O La O Nb O O La O O O La", "tags": "000101010101000101100110101010011100000101101001111000110010110010111110122221212221221211212122211112212211221111111222222112211121212112212111111111111111111111111111111111111111", "positions_angstrom": [[4.192, 7.309, 6.152], [10.113, 2.678, 6.828], [5.676, 0.878, 5.03], [4.455, 4.966, 12.028], [7.445, 2.252, 6.535], [3.954, 8.127, 11.998], [2.158, 2.069, 6.306], [4.195, 9.317, 10.954], [2.629, 6.923, 5.924], [1.172, 1.349, 12.344], [1.363, 6.406, 8.252], [2.425, 5.758, 10.572], [7.486, 5.762, 8.486], [6.693, 7.176, 8.373], [5.198, 10.013, 5.849], [8.764, 0.229, 9.634], [8.448, 8.192, 6.285], [7.732, 5.28, 9.995], [6.331, 8.284, 16.169], [10.499, 6.681, 5.884], [5.989, 3.708, 5.162], [3.693, 3.416, 10.004], [0.845, 7.939, 10.499], [3.377, 1.341, 7.102], [10.392, 10.357, 9.839], [1.363, 6.176, 6.624], [1.13, 9.574, 10.566], [5.959, 2.256, 5.912], [1.258, 1.501, 16.043], [1.162, 3.162, 6.988], [6.44, 9.789, 6.87], [10.251, 2.019, 12.708], [1.13, 6.404, 9.847], [5.036, 0.122, 11.412], [8.837, 1.728, 7.132], [5.156, 6.067, 5.792], [8.263, 9.516, 8.688], [6.666, 4.734, 7.532], [5.213, 7.354, 8.99], [9.716, 3.486, 13.232], [4.788, 8.552, 5.245], [3.18, -0.064, 15.234], [4.811, 5.909, 9.618], [4.737, 2.256, 7.012], [7.83, 0.241, 10.969], [1.644, 3.34, 8.543], [6.424, 5.077, 5.938], [6.544, 0.374, 12.058], [8.637, 3.495, 14.41], [3.719, 2.528, 15.474], [8.862, 6.78, 11.958], [8.926, 6.031, 7.802], [8.643, 1.626, 8.74], [3.774, 10.405, 6.518], [2.555, 1.428, 15.12], [4.07, 4.043, 15.975], [4.245, 7.67, 7.749], [7.83, 5.786, 5.437], [5.191, 8.667, 9.869], [1.404, 4.589, 6.301], [8.853, 4.122, 11.965], [8.959, 5.472, 11.058], [8.938, 6.659, 6.292], [8.978, 0.225, 6.52], [2.233, 1.611, 13.506], [2.813, 1.052, 8.599], [10.373, 5.496, 10.25], [2.49, 2.39, 9.562], [1.724, 1.888, 10.899], [3.856, 4.956, 10.528], [6.552, 1.829, 12.701], [8.029, 9.513, 7.078], [5.681, 0.257, 18.342], [8.737, 1.274, 25.307], [3.489, 9.107, 24.206], [-0.009, 7.668, 25.731], [5.238, 1.272, 25.308], [1.342, 4.138, 18.227], [8.737, 6.523, 25.306], [2.663, 1.124, 21.521], [1.739, 7.99, 23.914], [6.987, 9.11, 24.209], [1.739, 6.52, 25.303], [2.147, 3.816, 20.175], [-0.015, 5.227, 25.673], [-0.012, 3.856, 24.205], [8.702, 3.694, 21.385], [6.983, 5.23, 25.68], [1.065, 2.202, 20.807], [-0.216, 9.252, 22.159], [6.989, 2.422, 25.733], [6.884, 3.923, 22.138], [5.239, 2.742, 23.918], [3.443, 8.835, 22.226], [6.99, 7.671, 25.734], [3.488, 7.668, 25.732], [6.987, 3.86, 24.208], [2.304, 6.817, 16.299], [5.203, 8.276, 21.424], [4.905, 1.597, 21.808], [5.713, 5.267, 19.241], [1.738, 2.74, 23.912], [3.486, 2.419, 25.732], [1.731, 9.738, 21.489], [6.983, -0.02, 25.682], [8.726, 0.02, 23.722], [5.282, 2.625, 20.156], [0.514, 0.243, 20.231], [-0.009, 2.418, 25.731], [1.734, 0.016, 23.721], [1.874, 5.416, 21.413], [3.84, 3.719, 22.123], [2.609, 8.964, 19.837], [3.95, 6.586, 13.22], [3.794, 6.314, 21.123], [0.372, 6.759, 21.318], [0.399, 8.186, 17.994], [-0.011, 9.106, 24.205], [8.737, 7.994, 23.918], [5.234, 0.019, 23.722], [-0.015, -0.023, 25.675], [3.488, 3.857, 24.205], [1.735, 5.266, 23.72], [9.639, 1.845, 21.552], [3.646, 8.857, 17.387], [5.238, 6.52, 25.307], [5.232, 5.269, 23.72], [5.331, 4.911, 21.182], [8.803, 8.203, 20.116], [1.666, 6.003, 19.267], [3.489, -0.023, 25.677], [0.441, 2.485, 18.885], [5.239, 7.993, 23.918], [6.923, 2.442, 17.559], [8.726, 5.27, 23.721], [-0.301, 6.733, 19.298], [8.71, 0.069, 21.375], [8.738, 2.744, 23.918], [1.738, 1.27, 25.305], [8.474, 7.215, 21.777], [3.488, 5.226, 25.676], [7.172, 9.011, 22.057], [6.973, 1.233, 21.544], [0.27, 3.982, 21.96], [4.25, 8.027, 14.637], [5.302, 8.187, 19.466], [2.818, 8.591, 15.688], [8.621, 7.011, 17.55], [3.412, 5.009, 14.748], [-0.468, 4.996, 18.307], [7.241, 8.926, 18.247], [6.671, 9.654, 13.164], [3.379, 4.388, 17.418], [2.81, 0.908, 18.505], [8.738, 5.588, 20.596], [9.019, 9.653, 16.739], [2.721, 9.704, 10.318], [7.519, 4.67, 17.8], [8.213, 0.364, 19.385], [6.658, 8.166, 14.401], [6.524, 3.846, 13.63], [6.752, 1.707, 19.187], [0.874, 8.927, 15.361], [1.957, 6.85, 13.512], [1.369, 5.415, 14.926], [1.07, 4.178, 16.206], [3.906, 10.093, 18.944], [8.513, 8.112, 14.612], [-0.177, 6.502, 15.171], [8.027, 3.194, 19.645], [0.37, 0.415, 17.802], [0.54, 4.41, 13.486], [-0.658, 8.023, 16.413], [5.662, 4.351, 15.916], [6.494, 6.631, 21.665], [3.78, 6.605, 18.458], [6.084, 6.508, 13.685], [0.932, 10.18, 12.119], [4.838, -0.142, 20.767], [-0.126, 7.953, 13.123]]}, "run_times": ["melt and quench of 2 cells with the learned potential PET-MAD, 64 runs (180 atoms): 2,250 to 5,180 s each on 4 vCPUs (AMD EPYC, Intel Xeon).", "r²SCAN relaxation, 128 runs (180 atoms): 137 to 967 s each on 16 vCPUs (AMD EPYC, Intel Xeon).", "HSE06 single point, 4 runs (180 atoms): 591 to 1,078 s each on 16 vCPUs (AMD EPYC, Intel Xeon)."]}